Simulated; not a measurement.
{"formula": "AgBiCuF6", "space_group": "C2/c", "property": "surface energy and band edges", "of": {"face": "(1 1 -2)", "termination": "2 F, with F at 0.30 Å beneath it as cut"}, "method": {"name": "r²SCAN on a slab", "program": "dft"}, "notes": ["The cut breaks 5.0 Ag–F (2.48 Å), 2.5 Bi–F (2.40 Å) and 2.5 Cu–F (2.11 Å) bonds per nm², for the two new faces together.", "The slab is bare and stoichiometric. A learned potential (PET-OMat) chose its cut and starting positions, from which r²SCAN relaxed it, with its middle held.", "The values leave out spin–orbit coupling.", "The remaining notes are on the crystal's structure and ground state.", "r²SCAN can choose the wrong magnetic order, or give one to a crystal that really has none."], "caution": "Some of these results are doubtful; see the notes after them.", "structure": {"cell": {"a": 5.867, "b": 10.082, "c": 9.24, "beta": 90.65}, "sites": [["Ag", "4a", 0, 0, 0], ["Bi", "4e", 0, 0.333, 0.25], ["Cu", "4e", 0, 0.6687, 0.25], ["F", "8f", 0.1366, 0.4955, 0.6344], ["F", "8f", 0.1603, 0.181, 0.6299], ["F", "8f", 0.234, 0.1703, 0.1347]], "relaxed_in": "r²SCAN", "starting_structure": "a calculated one from the Alexandria database", "slab": {"atoms": 108, "thickness_A": 20.6, "surface_cell": {"a": 5.83, "b": 13.65, "gamma": 90.1}}}, "values": {"surface_energy_J_per_m2": null, "ionisation_energy_eV": null, "electron_affinity_eV": null}, "ground_state": {"method": "r²SCAN", "program": "dft", "energy_above_hull_meV_per_atom": 105, "magnetic_order": "antiferromagnetic"}, "notes_on_the_results": {"notes": ["More than 3.5 Å below the face, neighbouring atoms move 0.9 Å against each other as the slab relaxes, so it may no longer be a piece of this crystal. So its figures are unreliable, and none is given as a value.", "The remaining notes are on the crystal's structure and ground state.", "The crystal's relaxation began in space group P-31c with 18 atoms in the primitive cell, and didn't keep that symmetry.", "Without a U, the gap in r²SCAN of a compound with moments on an open d shell can be several times too narrow."], "on_the_method": {"known_error": "None applies, since it gives no value."}}, "run_times": {"this_property": ["The learned potential PET-OMat, first guess at the structure, which DFT may not use (18 atoms): 12 s on 4 vCPUs (AMD EPYC).", "The learned potential PET-OMat, screening and relaxations of candidate slabs, 4 runs: from 2.4 min (at most 96 atoms, 1 face) to 10 min (at most 96 atoms, 13 faces) on 16 vCPUs, summing to 21 min.", "r²SCAN relaxation in a fixed cell, 6 runs (spin-polarised, cell with vacuum): from 3.5 min (72 atoms, 6 k-points, 7 steps) to 22 min (108 atoms, 12 k-points, 13 steps) on 16 vCPUs, summing to 61 min.", "r²SCAN single point, 9 runs (spin-polarised): from 22 s (18 atoms, 150 k-points) to 9.6 min (108 atoms, 15 k-points, cell with vacuum) on 16 vCPUs, summing to 43 min.", "r²SCAN single point with band energies, 3 runs (108 atoms, 15 k-points, bands at 22 k-points, spin-polarised, cell with vacuum): 13 to 16 min each on 16 vCPUs (Intel Xeon), summing to 43 min.", "r²SCAN single point with band energies (18 atoms, 24 k-points, bands at 1 k-point, spin-polarised): 49 s on 4 vCPUs (Intel Xeon).", "HSE06 single point with band energies (18 atoms, 24 k-points, bands at 3 k-points, spin-polarised): 85 s on 16 vCPUs (Intel Xeon).", "Together these used 45 vCPU-hours.", "These runs were for 3 cuts of its faces together."]}}